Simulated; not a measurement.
{"formula": "CoSbF5", "space_group": "C2/c", "property": "magnetic ground state among collinear orders", "method": {"name": "r²SCAN+U (U = 2.3 eV on Co)", "program": "dft", "known_error": "On oxides and halides with a U in our tests, it told rightly whether a magnet has a net moment or is an antiferromagnet in 158 of 184, missed measured ordered moments by 0.3 μB on average, and gave an order to 10 of 11 that really have none. Its competing phases and elements may have used one too. Put on one zero, their energies agreed within 0.13 meV per atom in nine of ten, but about one magnetic run in fifty ended in another state."}, "notes": ["The moments are spins alone, and a site's is that within a sphere whose radius is about 0.4 of its atom's shortest bond.", "The values with spin–orbit coupling rest on a further run, with no atom moved and the spins started along c. All the others leave it out.", "In our tests on five chlorides and bromides, the gap in r²SCAN with a U was up to 1.5 eV too narrow. We have tested no fluoride, whose gap may be several eV too narrow."], "caution": "Some of these results are doubtful; see the notes after them.", "structure": {"cell": {"a": 6.971, "b": 7.317, "c": 7.425, "beta": 98.25}, "sites": [["Co", "4a", 0, 0, 0], ["Sb", "4e", 0, 0.455, 0.25], ["F", "4e", 0, 0.9097, 0.25], ["F", "8f", 0.1166, 0.25, 0.1313], ["F", "8f", 0.2137, 0.4264, 0.4847]], "relaxed_in": "r²SCAN+U (U = 2.3 eV on Co)", "starting_structure": "a calculated one from the Alexandria database"}, "values": {"magnetic_order": "antiferromagnetic", "kind_of_order_is_decided_in_this_method": true, "net_moment_μB_per_formula_unit": 0.0, "site_moments_μB": {"Co": [2.61, -2.61]}, "with_spin_orbit": {"sizes_of_spin_moments_μB": {"Co": 2.61}}, "without_it_on_the_same_k_points": {"sizes_of_spin_moments_μB": {"Co": 2.61}}, "list_of_orders": [{"order": "the ground state's order (spins opposed in all of the Co–Co pairs at 3.71 Å, none at 5.05 Å and none at 6.97 Å)", "energy_meV_per_magnetic_atom": -6.3}, {"order": "spins opposed in all of the Co–Co pairs at 3.71 Å, half at 5.05 Å and none at 6.97 Å", "energy_meV_per_magnetic_atom": -6.2}, {"order": "spins opposed in all of the Co–Co pairs at 3.71 Å, half at 5.05 Å and all at 6.97 Å", "energy_meV_per_magnetic_atom": -6.2}, {"order": "spins opposed in all of the Co–Co pairs at 3.71 Å, all at 5.05 Å and none at 6.97 Å", "energy_meV_per_magnetic_atom": -6.1}, {"order": "parallel spins", "energy_meV_per_magnetic_atom": 0}]}, "ground_state": {"method": "r²SCAN+U", "program": "dft", "energy_above_hull_meV_per_atom": 68}, "notes_on_the_results": {"notes": ["By their coarse meshes of k-points, the list's energies can be several meV off.", "Spins are opposed in all of the Co–Co pairs at 3.71 Å and in none at 5.05 Å. The spins form alternating (001) layers, 3.7 Å apart. The pairs that F bridges at over 140° are Co–F–Co at 3.71 Å (141°), all opposed.", "This is the lowest state found from 12 collinear starts. The list's distances and energies, per Co, are from rougher runs with fewer k-points, on the structure relaxed from parallel spins. With the full k-points, and relaxed only where that promised a gain, this state lies 6.3 meV per Co below parallel spins. Relaxing this order promised next to no gain, so its structure is the one to which the parallel start relaxed. The list leaves out further states, from −3.2 up.", "The electrons with a U may settle in several states, and this is the lowest that a search found in this cell."]}}